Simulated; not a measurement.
{"formula": "AgAlO2", "space_group": "Pna2_1", "property": "phonon spectrum", "method": {"name": "harmonic phonons by finite displacements in r²SCAN", "program": "The DFT code for the forces and phonopy 4.13 for the interpolation, with our own scripts for the force constants and sums", "known_error": "In our tests of r²SCAN on insulators without moments, the highest optical frequency at Γ, without any longitudinal shift, was typically 1.3% from the measured one (91 crystals) and the entropy at 298 K 1.2% (62), with nine in ten within about 6 and 4%, but one soft polar mode was 30% too low."}, "notes": ["The force constants are from frozen waves at 8 distinct wavevectors, on a superlattice that is at least 10 Å across.", "The LO–TO splitting is from Born charges and ε∞ found by perturbation theory with r²SCAN.", "The optical frequencies at Γ are without the shift of the longitudinal modes.", "The sums over the modes are given whether or not the crystal survives to each temperature, and leave out anharmonicity and thermal expansion.", "An instability between the calculated wavevectors could be missed, as could a weak one to a uniform strain.", "The Debye temperature is that of a Debye spectrum with the same mean frequency, and can lie far from the usual one, which rests on the sound waves.", "The dispersion's lines are in the reciprocal axes of the conventional cell, and run from Γ up to the wave that doubles the primitive cell. A point with * is interpolated, which is least sure for the lowest branches, and can make a real mode imaginary. At ζ = 0 the longitudinal modes have their shift for that direction.", "Wavevectors q are in the reciprocal axes of the conventional cell.", "The remaining notes are on the crystal's structure and ground state.", "A real form can lie above another if it is made at high pressure or temperature. DFT can also misrank two forms, as r²SCAN puts rutile above anatase, and hcp Co above bcc.", "r²SCAN puts Cu's and Ag's filled d levels too high, so such a compound's gap is typically 0.8 to 1.5 eV too narrow, and can close."], "structure": {"cell": {"a": 5.395, "b": 6.97, "c": 5.417}, "sites": [["Ag", "4a", 0.053, 0.135, 0], ["Al", "4a", 0.0643, 0.6245, -0.0002], ["O", "4a", 0.0313, 0.5682, 0.3145], ["O", "4a", 0.1217, 0.1735, 0.4355]], "relaxed_in": "r²SCAN", "starting_structure": "a measured one from the Crystallography Open Database"}, "values": {"has_imaginary_modes": false, "highest_frequency_cm-1": 911, "optical_frequencies_at_gamma_cm-1": [49, 53, 64, 65, 66, 67, 74, 78, 79, 103, 130, 158, 184, 194, 206, 231, 242, 248, 269, 283, 306, 310, 338, 342, 383, 387, 403, 415, 416, 433, 472, 509, 581, 582, 600, 623, 624, 810, 815, 818, 838, 841, 846, 847, 870], "highest_longitudinal_frequency_at_gamma_cm-1": 911, "frequencies_at_zone_boundary_cm-1": {"q = (0, 1/2, 0)": [45, 45, 50, 50, 56, 56, 75, 75, 88, 88, 93, 93, 145, 145, 167, 167, 187, 187, 218, 218, 254, 254, 308, 308, 329, 329, 351, 351, 410, 410, 417, 417, 452, 452, 549, 549, 593, 593, 646, 646, 816, 816, 836, 836, 846, 846, 879, 879], "q = (0, 0, 1/2)": [47, 47, 58, 58, 66, 66, 67, 67, 71, 71, 78, 78, 140, 140, 198, 198, 207, 207, 220, 220, 260, 260, 301, 301, 335, 335, 346, 346, 379, 379, 412, 412, 472, 472, 539, 539, 608, 608, 637, 637, 816, 816, 818, 818, 854, 854, 886, 886], "q = (1/2, 1/2, 0)": [48, 48, 55, 55, 66, 66, 66, 66, 84, 84, 86, 86, 139, 139, 159, 159, 245, 245, 257, 257, 268, 268, 285, 285, 301, 301, 364, 364, 377, 377, 407, 407, 444, 444, 575, 575, 597, 597, 621, 621, 817, 817, 843, 843, 849, 849, 870, 870], "q = (0, 1/2, 1/2)": [51, 51, 55, 55, 63, 63, 71, 71, 81, 81, 91, 91, 132, 132, 169, 169, 203, 203, 240, 240, 274, 274, 299, 299, 327, 327, 353, 353, 375, 375, 409, 409, 459, 459, 555, 555, 597, 597, 644, 644, 816, 816, 823, 823, 862, 862, 876, 876], "q = (1/2, 0, 0)": [52, 52, 56, 56, 60, 60, 66, 66, 72, 72, 78, 78, 157, 157, 177, 177, 199, 199, 229, 229, 289, 289, 293, 293, 331, 331, 348, 348, 379, 379, 411, 411, 453, 453, 562, 562, 602, 602, 616, 616, 816, 816, 846, 846, 850, 850, 869, 869], "q = (1/2, 0, 1/2)": [57, 57, 57, 57, 62, 62, 62, 62, 77, 77, 77, 77, 166, 166, 166, 166, 254, 254, 254, 254, 282, 282, 282, 282, 323, 323, 323, 323, 379, 379, 379, 379, 514, 514, 514, 514, 619, 619, 619, 619, 821, 821, 821, 821, 870, 870, 870, 870], "q = (1/2, 1/2, 1/2)": [59, 59, 61, 61, 67, 67, 71, 71, 81, 81, 88, 88, 171, 171, 182, 182, 207, 207, 209, 209, 306, 306, 308, 308, 326, 326, 337, 337, 376, 376, 378, 378, 491, 491, 506, 506, 627, 627, 636, 636, 819, 819, 823, 823, 867, 867, 870, 870]}, "dispersion_cm-1": {"(ζ, 0, 0)": {"ζ = 0": [0, 0, 0, 49, 53, 64, 65, 66, 67, 74, 78, 79, 125, 130, 158, 184, 194, 206, 234, 242, 248, 269, 285, 306, 310, 342, 359, 383, 387, 403, 415, 433, 446, 471, 528, 581, 582, 600, 624, 624, 810, 815, 838, 841, 846, 847, 859, 897], "ζ = 1/4*": [31, 36, 53, 54, 56, 64, 65, 66, 72, 73, 77, 79, 140, 145, 165, 180, 211, 212, 214, 236, 243, 279, 292, 311, 312, 336, 364, 375, 382, 391, 406, 424, 452, 457, 536, 582, 595, 598, 617, 624, 814, 816, 843, 846, 846, 847, 856, 889], "ζ = 1/2": [52, 52, 56, 56, 60, 60, 66, 66, 72, 72, 78, 78, 157, 157, 177, 177, 199, 199, 229, 229, 289, 289, 293, 293, 331, 331, 348, 348, 379, 379, 411, 411, 453, 453, 562, 562, 602, 602, 616, 616, 816, 816, 846, 846, 850, 850, 869, 869]}, "(0, ζ, 0)": {"ζ = 0": [0, 0, 0, 49, 53, 64, 65, 66, 67, 74, 78, 79, 103, 130, 174, 184, 194, 206, 231, 246, 248, 269, 283, 306, 314, 338, 342, 383, 402, 403, 416, 426, 433, 471, 509, 582, 583, 623, 624, 649, 815, 818, 824, 841, 846, 847, 870, 889], "ζ = 1/4*": [26, 30, 50, 55, 58, 63, 65, 74, 75, 80, 80, 83, 116, 141, 168, 183, 184, 205, 217, 238, 252, 257, 304, 304, 320, 333, 341, 373, 405, 406, 417, 422, 441, 464, 523, 572, 587, 607, 638, 649, 815, 817, 828, 840, 846, 847, 872, 886], "ζ = 1/2": [45, 45, 50, 50, 56, 56, 75, 75, 88, 88, 93, 93, 145, 145, 167, 167, 187, 187, 218, 218, 254, 254, 308, 308, 329, 329, 351, 351, 410, 410, 417, 417, 452, 452, 549, 549, 593, 593, 646, 646, 816, 816, 836, 836, 846, 846, 879, 879]}, "(0, 0, ζ)": {"ζ = 0": [0, 0, 0, 49, 53, 64, 65, 66, 67, 74, 78, 79, 103, 153, 158, 184, 194, 206, 231, 242, 249, 269, 283, 310, 311, 338, 342, 387, 403, 415, 416, 423, 442, 471, 509, 581, 600, 615, 623, 624, 810, 815, 818, 838, 841, 846, 870, 911], "ζ = 1/4*": [30, 36, 46, 57, 62, 63, 67, 68, 73, 75, 76, 82, 115, 154, 170, 190, 194, 217, 227, 233, 253, 261, 274, 315, 321, 340, 344, 366, 398, 404, 405, 415, 459, 490, 496, 571, 601, 618, 623, 636, 812, 816, 817, 829, 844, 854, 873, 903], "ζ = 1/2": [47, 47, 58, 58, 66, 66, 67, 67, 71, 71, 78, 78, 140, 140, 198, 198, 207, 207, 220, 220, 260, 260, 301, 301, 335, 335, 346, 346, 379, 379, 412, 412, 472, 472, 539, 539, 608, 608, 637, 637, 816, 816, 818, 818, 854, 854, 886, 886]}}, "density_of_states": {"bin_width_cm-1": 50, "percent_of_modes": [2, 23, 2, 7, 7, 6, 8, 7, 4, 4, 3, 3, 7, 0, 0, 0, 9, 7, 0]}, "mean_frequency_cm-1": 368, "mean_frequency_by_element_cm-1": {"Ag": 77, "Al": 469, "O": 462}, "debye_temperature_of_the_mean_frequency_K": 705, "widest_gap_cm-1": 156, "branch_groups": [{"branches": 12, "range_cm-1": [0, 94], "kinetic_energy_percent": {"Ag": 92}}, {"branches": 28, "range_cm-1": [103, 654], "kinetic_energy_percent": {"O": 62, "Al": 35}}, {"branches": 8, "range_cm-1": [810, 911], "kinetic_energy_percent": {"O": 77, "Al": 23}}], "zero_point_energy_meV_per_atom": 68.3, "vibrational_free_energy_meV_per_atom": {"50 K": 68, "100 K": 65, "200 K": 51, "298 K": 31, "600 K": -68, "1000 K": -254}, "vibrational_entropy_J_per_K_mol_atoms": {"50 K": 3.4, "100 K": 8.4, "200 K": 16.9, "298 K": 23.6, "600 K": 38.3, "1000 K": 50.3}, "isochoric_heat_capacity_J_per_K_mol_atoms": {"50 K": 5.3, "100 K": 9.4, "200 K": 15.2, "298 K": 18.6, "600 K": 22.8, "1000 K": 24.1}, "isochoric_specific_heat_at_298_K_J_per_g_K": 0.446, "mean_on_site_force_constant_N_per_m": {"Ag": 51, "Al": 434, "O": 262}, "rms_displacement_along_one_axis_at_298_K_Å": {"Ag": 0.129, "Al": 0.08, "O": 0.098}, "rms_displacement_along_one_axis_at_0_K_Å": {"Ag": 0.048, "Al": 0.045, "O": 0.058}, "rms_displacement_by_axis_at_298_K_Å": {"Ag": {"a": 0.142, "b": 0.117, "c": 0.126}, "Al": {"a": 0.082, "b": 0.077, "c": 0.081}, "O": {"a": 0.103, "b": 0.093, "c": 0.099}}}, "measured": ["Measured on AgAlO2 (3-layer polytype, R-3m): highest zone-centre phonon 711 cm⁻¹ (powder, Raman)."], "ground_state": {"method": "r²SCAN", "program": "dft", "energy_above_hull_meV_per_atom": 83, "magnetic_order": "none"}, "notes_on_the_results": {"notes": ["The zone's boundary is listed only where a wave doubles the cell. The softest mode there has 83% of its kinetic energy on Ag and 10% on O, and moves the atoms mostly along a. Ag moves furthest.", "The remaining notes are on the crystal's structure and ground state.", "The crystal lies 83 meV per atom above another structure of this formula, a measured one (COD 1509232) in space group P6_3/mmc."]}, "run_times": {"this_property": ["r²SCAN single point (16 atoms, 128 k-points): 17 s on 4 vCPUs (AMD EPYC).", "r²SCAN single point, 108 runs: from 7 s (16 atoms, 128 k-points) to 41 s (32 atoms, 4×4×4 k-mesh) on 16 vCPUs, summing to 32 min.", "r²SCAN DFPT permittivity and Born charges with their ground state (16 atoms, 96 k-points, further k-points of its own for the field's response): 37 s on 16 vCPUs (AMD EPYC).", "phonopy, phonon spectrum and thermal properties from given force constants (16 atoms): 6 s on 4 vCPUs (Intel Xeon).", "phonopy, phonon density of states from given force constants (16 atoms): 4 s on 4 vCPUs (Intel Xeon).", "phonopy, phonon dispersion from given force constants (16 atoms): 2 s on 4 vCPUs (Intel Xeon).", "Together these used 8.7 vCPU-hours."]}}